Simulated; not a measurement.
{"formula": "ScNi15Ge4", "space_group": "P4/mmm", "property": "electric field gradients and quadrupole couplings", "method": {"name": "r²SCAN", "program": "our DFT code", "known_error": "In our tests on 74 crystals, none a known magnet or with a U, 83 quadrupole couplings lay typically 10% from the measured ones, but small ones can be far off, and in four salts with nearly degenerate d orbitals Fe's Mössbauer splittings were mostly 1.6 to 3 times too large."}, "notes": ["The gradients are for atoms at rest. Vzz is the tensor's principal value of largest size. A coupling is the size of eQVzz/h, for the isotope's tabulated quadrupole moment Q (Stone, IAEA, INDC(NDS)-0833, 2021). A site's number counts its element's sites in the structure's order.", "The gradients are those of the magnetic state, whose order, uneven filling of the orbitals or slight distortion can give a site a gradient or an asymmetry that the structure's symmetry forbids. Where it makes a site's atoms differ, the largest is given. An NQR line leaves out the hyperfine field of that order, which would split it."], "caution": "Some of these results are doubtful; see the notes after them.", "values": {"sites": {"Sc": {"Vzz_1e21_V_per_m2": 0.61, "asymmetry": 0.0, "Vzz_axis": "along c", "isotope": "45Sc", "quadrupole_coupling_size_MHz": 3.22, "highest_NQR_line_MHz": 0.691}, "Ni1": {"Vzz_1e21_V_per_m2": -4.3, "asymmetry": 0.0, "isotope": "61Ni", "quadrupole_coupling_size_MHz": 16.8, "highest_NQR_line_MHz": 8.41}, "Ni2": {"Vzz_1e21_V_per_m2": -4.74, "asymmetry": 0.12, "isotope": "61Ni", "quadrupole_coupling_size_MHz": 18.6, "highest_NQR_line_MHz": 9.3}, "Ni3": {"Vzz_1e21_V_per_m2": -4.17, "asymmetry": 0.0, "isotope": "61Ni", "quadrupole_coupling_size_MHz": 16.3, "highest_NQR_line_MHz": 8.17}, "Ni4": {"Vzz_1e21_V_per_m2": -4.79, "asymmetry": 0.0, "isotope": "61Ni", "quadrupole_coupling_size_MHz": 18.8, "highest_NQR_line_MHz": 9.38}, "Ni5": {"Vzz_1e21_V_per_m2": -3.0, "asymmetry": 0.04, "isotope": "61Ni", "quadrupole_coupling_size_MHz": 11.7, "highest_NQR_line_MHz": 5.87}, "Ni6": {"Vzz_1e21_V_per_m2": -5.08, "asymmetry": 0.08, "isotope": "61Ni", "quadrupole_coupling_size_MHz": 19.9, "highest_NQR_line_MHz": 9.95}, "Ge1": {"Vzz_1e21_V_per_m2": -0.19, "asymmetry": 0.0, "isotope": "73Ge", "quadrupole_coupling_size_MHz": 0.89, "highest_NQR_line_MHz": 0.148}, "Ge2": {"Vzz_1e21_V_per_m2": -0.01}}}, "structure": {"cell": {"a": 3.568, "c": 17.73}, "sites": [["Sc", "1a", 0, 0, 0], ["Ni", "1c", 0.5, 0.5, 0], ["Ni", "2e", 0, 0.5, 0.5], ["Ni", "2h", 0.5, 0.5, 0.2056], ["Ni", "2h", 0.5, 0.5, 0.4014], ["Ni", "4i", 0, 0.5, 0.1077], ["Ni", "4i", 0, 0.5, 0.3028], ["Ge", "2g", 0, 0, 0.2039], ["Ge", "2g", 0, 0, 0.4013]], "relaxed_in": "r²SCAN", "starting_structure": "a calculated one from the Alexandria database"}, "ground_state": {"method": "r²SCAN", "program": "our DFT code", "energy_above_hull_meV_per_atom": 20, "magnetic_order": "ferromagnetic", "kind_of_order_is_decided_in_this_method": false}, "notes_on_the_results": {"notes": ["The gradient at Ni1, Ni2, Ni3, Ni4, Ni5 and Ni6 is less sure than the known error says. In our repeats of gradients over 0.3 × 10²¹ V/m² that passed our other checks, our DFT code's and VASP's sizes differed by over a quarter at 17 of 48 sites of Ni and 12 of 44 of Ir, against 4% of all others.", "At Ni1, Ni2, Ni3, Ni4, Ni5, Ni6, Ge1 and Ge2, a coarser mesh of k-points may change the gradient by up to a quarter, or by 0.04 × 10²¹ V/m² where it is small.", "At Ge2 the asymmetry comes out as 0.00, and 73Ge's coupling and highest NQR line as 0.035 and 0.006 MHz. Only Vzz is given as a value, and it shows only that the gradient is near zero, since in a metal so small a one may be mostly the k-mesh's noise.", "The remaining notes are on the crystal's structure and ground state.", "The magnetic order is undecided, since the lowest states are too close to rank with confidence. DFT often gives a metal weak moments that the real one lacks, so this one's may not be real."]}, "run_times": {"this_property": ["Our DFT code, r²SCAN single point with electric field gradients, 2 runs (20 atoms, spin-polarised): 3.7 min (392 k-points) and 4.7 min (900 k-points) on 16 vCPUs (Intel Xeon)."]}}